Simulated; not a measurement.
{"formula": "Cu2ZnGeSe4", "space_group": "I-4", "property": "relaxed structure and ground state", "method": {"name": "PBEsol", "program": "VASP 6.6.1", "in_general": "The crystal is relaxed with density functional theory in VASP, a plane-wave PAW code, using PBEsol, a GGA functional, with spin. DFT starts from a learned potential's guess (PET-MAD or PET-OMat) where that lies near the starting structure, and from the starting structure too where the guess goes far. A few collinear magnetic orders are tried wherever a moment survives, and the relaxation keeps the starting symmetry unless such an order lowers it. All this is at 0 K, for perfectly ordered crystals, without zero-point energy, spin–orbit coupling, a Hubbard U or long-range dispersion forces. VASP gives the energies, forces and stresses, and our own optimiser moves the atoms and the cell, with the stress corrected for the finite cutoff."}, "values": {"volume_Å3_per_atom": 21.52, "density_g_per_cm3": 5.6, "formation_energy_eV_per_atom": -0.34, "band_gap_eV": 0.0, "magnetic_order": "none"}, "structure": {"cell": {"a": 5.573, "c": 11.085}, "sites": [["Cu", "2a", 0, 0, 0], ["Cu", "2c", 0, 0.5, 0.25], ["Zn", "2b", 0, 0, 0.5], ["Ge", "2d", 0, 0.5, 0.75], ["Se", "8g", 0.2424, 0.2471, 0.1248]], "relaxed_in": "PBEsol", "starting_structure": "a calculated one from the Open Quantum Materials Database", "before_relaxation": {"space_group": "I-4", "cell": {"a": 5.679, "c": 11.235}, "sites": [["Cu", "2a", 0, 0, 0], ["Cu", "2c", 0, 0.5, 0.25], ["Zn", "2b", 0, 0, 0.5], ["Ge", "2d", 0, 0.5, 0.75], ["Se", "8g", 0.2434, 0.2463, 0.1252]]}}, "notes_on_the_results": {"notes": ["Relaxed Cu₂ZnGeSe₄: space group I-4, 8 atoms in the primitive cell, 21.52 Å³ per atom, 5.60 g/cm³", "Neighbours: Cu1 has 4 Se at 2.37 Å [CuSe₄ tetrahedron]. Cu2 has 4 Se at 2.40 Å [CuSe₄ tetrahedron]. Zn has 4 Se at 2.44 Å [ZnSe₄ tetrahedron]. Ge has 4 Se at 2.43 Å [GeSe₄ tetrahedron]. Se has 2 Cu at 2.37 and 2.40 Å, 1 Ge at 2.43 Å and 1 Zn at 2.44 Å. The shortest Cu–Cu distance is 3.93 Å, Cu–Zn 3.93 Å, Cu–Ge 3.93 Å and Zn–Ge 3.93 Å.", "Formation energy: −0.340 eV per atom, from fcc Cu (space group Fm-3m), hcp Zn (space group P6_3/mmc), Ge (space group Fd-3m) and trigonal Se (space group P3_121).", "Magnetism: no moments. No lower state came from starting with parallel spins.", "Band gap (PBEsol): none, or under 0.05 eV, as the valence and conduction bands touch or nearly do. They are at most 0.01 eV apart, and the search goes no further. The density of states at the Fermi level, averaged over about 0.1 eV, is under 0.02 per eV per atom."]}, "run_times": {"this_calculation": ["The learned potential PET-MAD, first guess at the structure, which DFT may not use (8 atoms): 13 s on 4 vCPUs (AMD EPYC).", "VASP, PBEsol single point, 4 runs (8 atoms): from 20 s (128 k-points, light settings) to 37 s (245 k-points) on 16 vCPUs, summing to 1.8 min.", "The learned potential PET-OMat, finite-difference Hessian to precondition DFT's relaxation (8 atoms): 11 s on 4 vCPUs (Intel Xeon).", "VASP, PBEsol relaxation (8 atoms, 128 k-points, 5 steps): 1.9 min on 16 vCPUs (AMD EPYC).", "VASP, PBEsol single point with band energies (8 atoms, 245 k-points, bands at 490 k-points): 4.1 min on 16 vCPUs (AMD EPYC).", "Together these used 2.1 vCPU-hours."]}}